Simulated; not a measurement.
{"formula": "Cu2ZnSnS4", "space_group": "Pmn2_1", "property": "point defect", "of": {"defect": "S vacancy", "site": ["S", "4b", 0.2432, 0.1554, 0.3628]}, "method": {"name": "HSE06 supercell at one k-point, with the atoms held where r²SCAN left them after a search in PBEsol, and corrected for its size", "program": "VASP 6.6.1, with our DFT code for the band gap and the permittivities, and pydefect 0.10.1 for the correction", "known_error": "Seven anion vacancies' levels were 0.5 eV from measured ones on average."}, "notes": ["VASP then ran HSE06 on one of the defect's structures and on the perfect cell, with the atoms held. Those are the states that were stable in r²SCAN or might become so, and the hybrid hasn't tested any other charge. The valence-band top is the perfect cell's highest level, moved by r²SCAN's step from its k-point to the true top, and the gap of 1.2 eV is HSE06's by our DFT code. These values leave out spin–orbit coupling, which hardly changes the ground state's gap.", "The remaining notes are on the crystal's structure and ground state.", "A real form can lie above another if it is made at high pressure or temperature. DFT can also misrank two forms, as r²SCAN puts rutile above anatase, and hcp Co above bcc.", "r²SCAN puts Cu's and Ag's filled d levels too high, so such a compound's gap is typically 0.6 to 1.1 eV too narrow, and can close."], "caution": "Some of these results are doubtful; see the notes after them.", "structure": {"cell": {"a": 7.607, "b": 6.615, "c": 6.304}, "sites": [["Cu", "4b", 0.2508, 0.1683, 0], ["Zn", "2a", 0, 0.3341, 0.4953], ["Sn", "2a", 0, 0.664, 0.9957], ["S", "2a", 0, 0.3177, 0.867], ["S", "2a", 0, 0.671, 0.383], ["S", "4b", 0.2432, 0.1554, 0.3628]], "relaxed_in": "r²SCAN", "starting_structure": "a calculated one from the Materials Project"}, "values": {"host_band_gap_eV": 1.22, "stable_charges": [0], "further_charges_may_be_stable": true, "transition_levels": []}, "ground_state": {"method": "r²SCAN", "program": "our DFT code", "energy_above_hull_meV_per_atom": 10, "magnetic_order": "none"}, "notes_on_the_results": {"notes": ["Charges from +2 to 0 were calculated, in a supercell of 64 atoms whose images lie 11.9 Å apart. There, at one mean-value k-point, away from Γ, VASP relaxed eight defect structures with PBEsol, and then, with r²SCAN, the best at each charge that the defect held. A relaxation stops, often at its first step in the second functional, once it is predicted to gain under 4 meV more in the first or 8 meV in the second, and that gain is counted. One that runs out of steps may have up to 50 meV left. The size correction (after Kumagai and Oba) uses a static permittivity of 9.9 to 11.2 by axis, from our DFT code's perturbation theory with r²SCAN. That functional gives this crystal a direct gap of only 0.39 eV, so the permittivity is a rough one, from a coarse k-mesh that avoids the points of high symmetry. Of three sites it is on the one that is lowest at a charge of +2, by 0.12 and 0.24 eV in PBEsol. Its other charges were started only there, and on another site its levels may differ.", "The defect is neutral at every Fermi level, with no level found in the gap. No positive state was found to be stable in the gap. No negative state was found to be stable in the gap.", "Counting from the valence-band top, the study from r²SCAN's energies, in the same gap, has no level in the gap.", "At a charge of 0, its 2 nearest Cu (at first 2.30 Å away) move about 0.55 Å outwards, its nearest Zn (at first 2.35 Å away) moves about 0.45 Å outwards, and its nearest Sn (at first 2.44 Å away) moves about 0.6 Å inwards.", "No run was made at a negative charge, since the search stops where PBEsol shows no level of the defect's own for more electrons, so such a state isn't ruled out.", "The remaining notes are on the crystal's structure and ground state.", "Another structure of this formula, a measured one (COD 4328658) in space group I-4, lies 8 meV per atom below the crystal."]}, "run_times": {"this_property": ["Our DFT code, r²SCAN single point (16 atoms, 36 k-points): 27 s on 4 vCPUs (Intel Xeon).", "Our DFT code, HSE06 single point (16 atoms, 54 k-points): 2.9 min on 16 vCPUs (AMD EPYC).", "Our DFT code, r²SCAN single point with band energies (16 atoms, 64 k-points, bands at 4 k-points): 48 s on 4 vCPUs (Intel Xeon).", "Our DFT code, r²SCAN DFPT permittivity and Born charges with their ground state (16 atoms, 36 k-points): 5.3 min on 16 vCPUs (AMD EPYC).", "Our DFT code, r²SCAN DFPT Γ-point phonons with their ground state (16 atoms, 36 k-points): 75 min on 16 vCPUs (AMD EPYC).", "pydefect, finite-size charge corrections, 5 runs: 2 to 3 s each on 4 vCPUs (AMD EPYC), summing to 13 s.", "Its runs, timed or not, include those on the perfect crystal, and the semilocal search for the defect's structures."]}}